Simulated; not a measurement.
{"title": "H₂O replacing H on (*Ge)₃GeH, with NH₃ as the proton's relay, on Ge(111), with one H on each top Ge atom", "sort": "exchange of an end group", "process": "chemical etching, by neutral molecules or atoms in a vacuum, with no ions, light or solvent", "equation": "(*Ge)₃GeH + H₂O(g) + NH₃(g) → (*Ge)₃Ge(OH) + H₂(g) + NH₃(g)", "notation": "A star marks an atom that is bound to the rest of the solid, a dot a dangling bond, and (g) one molecule or atom in the gas.", "surface": "Ge(111), with one H on each top Ge atom.", "molecules": ["H₂O, water", "NH₃, ammonia"], "series": [{"series": "A molecule breaks one of a surface atom's bonds (the proton's relay: NH₃; the surface: Ge(111), with one H on each top Ge atom; the site: 1; the bond: to H; the atom's end groups: H; the atom's bonds to the solid: 3)", "what_changes": "the etchant", "here": "H₂O"}, {"series": "A molecule breaks one of a surface atom's bonds (the etchant: H₂O; the surface: Ge(111), with one H on each top Ge atom; the site: 1; the bond: to H; the atom's end groups: H; the atom's bonds to the solid: 3)", "what_changes": "the proton's relay", "here": "NH₃"}, {"series": "A molecule breaks one of a surface atom's bonds (the etchant: H₂O; the proton's relay: NH₃; the atom's end groups: H; the atom's bonds to the solid: 3; the kind of bond: an end group's)", "what_changes": "the surface and its site", "here": "Ge(111), with one H on each top Ge atom; site 1; (*Ge)₃GeH; bond to H"}], "method": {"slab": "The slab was cut from the bulk crystal, with 3 bilayers and an H-capped back. The lowest bilayer and its H are held. For this record DFT relaxed all but the 27 held atoms of the slab's 72 (Ge₅₄H₁₈), in a periodic cell of 12.00 by 12.00 Å at 120° (1.25 nm²) that is 27.5 Å high. The cell's sides and the held atoms' places were set beforehand, with our DFT code, another plane-wave PAW code.", "dft": "Plane-wave PAW DFT in VASP 6.6.1, with a cutoff of 500 eV, a 2×2 mesh of k-points shifted from Γ by 0.5 and 0.5 of a step, Gaussian smearing of 0.01 eV and a dipole correction. Each gas is one molecule in a box, at the same cutoff. The PAW datasets are VASP's Ge_GW, Ge_d, H_GW, N_GW_new and O_GW_new, whose projectors are applied in real space on slabs. Of an element's two, the one with the d shell as valence is for its atoms in the bonds that the search named, those that leave, those bound to N, O or F before the step, and a gas's. Structures were converged on r²SCAN+rVV10's own forces, to 0.045 eV/Å unless a doubt says otherwise, by our optimiser, in which a learned potential only chooses the next point. Each energy is then a single point from a fresh start, with its total moment held at a whole number. Where a closed shell on a slab had orbitals that polarise easily, or a narrow gap, a start with opposed moments was tried too, and a triplet if that won, if the gap was narrow or, in r²SCAN+rVV10, if one atom had filled and empty levels close together. A molecule with a small gap was tried at other total moments. Other methods began from r²SCAN+rVV10's moments, and on a slab kept an open shell's total. The lowest state is given, and that search can miss a lower one. The values in HSE06-D3(BJ), rev-vdW-DF2 and RPBE are such single points on r²SCAN+rVV10's structures, and not those methods' own minima or saddles. RPBE has no dispersion term, so can put a state that dispersion binds, as it does a large adsorbed molecule, far too high. Short launches in RPBE start each run, seed its spins, and print the charges of r²SCAN+rVV10's orbitals, which they then hold still. Their energies and forces, of which VASP can warn, aren't used. HSE06's exact exchange is on VASP's coarser grid (PRECFOCK = Fast), which by an estimate puts about 1% of such cases off by 0.02 to 0.05 eV, or over 10% of a small value.", "search": "Paths were searched with the potential PET-MAD (PET-MAD-S 1.6, learned from r²SCAN without spin), with D3(BJ) added. From 1 choice of reacting atoms it relaxed 179 poses with the bonds half made, tried to climb from 26 of them to saddles, and drove the bonds from 16 other starts, and found 39 paths, repeats included. 3 of the lowest paths were then tried in DFT. The record gives one that runs downhill from the gas if there is one, and otherwise the lowest, preferring those without side reactions. Each saddle has a negative curvature in DFT, and was followed down on both sides. A lower path, or another reaction altogether, may exist. Any barrier between the gas and the path's start wasn't searched for in DFT. Beside those counts, a second search from 40 new starts, with another learned potential, offered DFT two further paths. The path that is given came from it. The lowest product was also sought by a second search, from new starts.", "clusters": "A value “on a cluster” is the slab's in HSE06-D3(BJ), plus the named method's less HSE06-D3(BJ)'s on H15Ge4NO, which is cut from each structure around the reacting atoms, with H on its 9 cut bonds. A gas is its own cluster. Those runs are PySCF's, all-electron and scalar-relativistic (X2C), with density fitting and no counterpoise correction. The functionals are in x2c-TZVPPall with added diffuse functions, and the VV10 and rVV10 terms are evaluated on densities that were converged without them. CCSD(T) is on restricted Hartree–Fock orbitals in x2c-TZVPPall, with a frozen core, and without the empty natural orbitals that MP2 and HSE06 hardly fill. MP2 adds those orbitals and the step to x2c-QZVPPall with diffuse functions, without extrapolating. Whatever the cluster leaves out, such as most of a molecule's binding by dispersion, stays the hybrid's. As a test of the cut, the change from r²SCAN+rVV10 to HSE06-D3(BJ) in the barrier differs by 0.01 eV between cluster and slab, or 1% of that value. In six steps of deposition, ωB97M-V's values on a cluster lay a mean 0.07 eV (6%) from its values on the whole slab in our DFT code, mostly binding more, and 0.19 eV (25%) for one adsorption.", "zero_point_terms": "They are harmonic, from the vibrations of 12 atoms at and around the reacting bonds, with all the others held. DFT's are from central differences of 0.03 Å, which soften the turning of an X–H, so that a free H₂'s or HF's reads up to about 200i cm⁻¹. "}, "known_errors": ["Where 17 saddles from the same search were set against experiments, mostly for small molecules on silicon and metals, r²SCAN+rVV10's energy from the gas was off by 0.38 eV on average (70% of their mean size), and too low in 16. Against seven measured activation energies of eliminations from silanes, halodisilanes and germanes in the gas, r²SCAN+rVV10 with zero-point terms was off by 0.18 eV on average (8%), and missed our mark on the changes between like reactions (0.28 eV off, or about 100% of their mean size). On those molecules ωB97M-V (7%) and CCSD(T) (5%) met our marks. The highest step of one atom's removal didn't predict the measured activation energies of eight whole etches of Si and SiO₂, and missed our mark. Three of those, all by halogens or their atoms, had a stage for which no path to a stable product was found, and the other five were off by 0.8 eV on average (about 80%). These checks, and any counts of repeated searches, are from calculations in our DFT code, another code. The quickest 26 of 28 steps that were searched afresh in both codes had the same sort of outcome, though in one a search found only a part of the path. Their r²SCAN+rVV10 barriers and other energies differed by a mean 0.018 eV (under 2%), and by at most 0.05 eV but for two reaction energies (0.13 and 0.28 eV), whose searches probably found different products. The other 2 weren't compared.", "In a random 44 steps with a whole barrier, a harder search from another seed moved that by a mean 0.04 eV (3%), and lowered no highest saddle by over 0.05 eV, but in two it found only a barrier 0.3 or 0.5 eV (5 or 48%) higher. Of eight with a partial or stray path, it lowered one by 1.05 eV (75% of those barriers' mean). Of 11 with no barrier, it gave a saddle in one. ", "Energies are electronic ones, extrapolated to no smearing, with no zero-point, thermal or entropy terms and no spin–orbit coupling. They hold for this slab and coverage, and the slab's size wasn't varied for this case."], "reacting_bonds": {"mechanism_searched": "The reacting Ge atom gains OH, and the H atom from which it parts gains H. The proton goes by way of NH₃, which takes it and gives up one of its own.", "site_and_mechanism": "by a relay", "bonds_to_form": ["Ge46–O73", "N76–H74", "H64–H77"], "bonds_to_break": ["O73–H74", "N76–H77", "Ge46–H64"]}, "outcome": "One saddle was found on the path.", "values": [{"quantity": "barrier", "definition": "The energy of the saddle less that of the path's start.", "eV": {"r²SCAN+rVV10": 1.31, "CCSD(T) on a cluster": 1.74, "HSE06-D3(BJ)": 1.45, "rev-vdW-DF2": 1.22, "RPBE": 1.48, "ωB97M-V on a cluster": 1.66}, "agreement": "The slab's 3 methods with dispersion span 0.23 eV, or 18% of r²SCAN+rVV10's value.", "zero_point_term_to_add_eV": {"r²SCAN+rVV10": -0.06}}, {"quantity": "saddle's energy from the gas", "definition": "The energy of the saddle less that of the reactants apart. It's negative where the saddle lies below the gas's level.", "eV": {"r²SCAN+rVV10": 0.73, "CCSD(T) on a cluster": 1.25, "HSE06-D3(BJ)": 0.9, "rev-vdW-DF2": 0.68, "RPBE": 1.47, "ωB97M-V on a cluster": 1.14}, "agreement": "The slab's 3 methods with dispersion agree on the sign, and span 0.22 eV, or 30% of r²SCAN+rVV10's value. RPBE, without dispersion, has the same sign as r²SCAN+rVV10.", "zero_point_term_to_add_eV": {"r²SCAN+rVV10": 0.07}}, {"quantity": "reverse barrier", "definition": "The energy of the saddle less that of the path's end.", "eV": {"r²SCAN+rVV10": 1.01, "CCSD(T) on a cluster": 1.47, "HSE06-D3(BJ)": 1.11, "rev-vdW-DF2": 1.01, "RPBE": 1.37, "ωB97M-V on a cluster": 1.37}, "agreement": "The slab's 3 methods with dispersion span 0.10 eV, or 10% of r²SCAN+rVV10's value.", "zero_point_term_to_add_eV": {"r²SCAN+rVV10": 0.12}}, {"quantity": "adsorption energy", "definition": "The energy of the path's start less that of the reactants apart. It's negative where the gas binds, before it reacts. Only places near the reacting sites were searched.", "eV": {"r²SCAN+rVV10": -0.59, "CCSD(T) on a cluster": -0.49, "HSE06-D3(BJ)": -0.55, "rev-vdW-DF2": -0.54, "RPBE": 0.0, "ωB97M-V on a cluster": -0.53}, "agreement": "The slab's 3 methods with dispersion agree on the sign, and span 0.05 eV, or 8% of r²SCAN+rVV10's value.", "zero_point_term_to_add_eV": {"r²SCAN+rVV10": 0.13}}, {"quantity": "reaction energy", "definition": "The energy of the products apart less that of the reactants apart. It's negative where the step releases energy. The surface after was relaxed from this path's end, and may not be in its lowest form.", "eV": {"r²SCAN+rVV10": -0.03, "CCSD(T) on a cluster": 0.06, "HSE06-D3(BJ)": 0.11, "rev-vdW-DF2": -0.05, "RPBE": 0.12, "ωB97M-V on a cluster": 0.06}, "agreement": "The slab's 3 methods with dispersion disagree on the sign, and span 0.16 eV.", "zero_point_term_to_add_eV": {"r²SCAN+rVV10": -0.14}}, {"quantity": "reaction energy before anything leaves", "definition": "The energy of the path's end less that of the reactants apart.", "eV": {"r²SCAN+rVV10": -0.28, "CCSD(T) on a cluster": -0.22, "HSE06-D3(BJ)": -0.2, "rev-vdW-DF2": -0.33, "RPBE": 0.1, "ωB97M-V on a cluster": -0.23}, "agreement": "The slab's 3 methods with dispersion agree on the sign, and span 0.13 eV, or 46% of r²SCAN+rVV10's value. RPBE, without dispersion, has the opposite sign to r²SCAN+rVV10.", "zero_point_term_to_add_eV": {"r²SCAN+rVV10": -0.06}}, {"quantity": "desorption energy of what leaves", "definition": "The energy of the products apart less that of the path's end. It includes the surface's relaxation afterwards, and no barrier to it was searched for.", "eV": {"r²SCAN+rVV10": 0.26, "CCSD(T) on a cluster": 0.28, "HSE06-D3(BJ)": 0.31, "rev-vdW-DF2": 0.28, "RPBE": 0.02, "ωB97M-V on a cluster": 0.29}, "agreement": "The slab's 3 methods with dispersion agree on the sign, and span 0.05 eV, or 19% of r²SCAN+rVV10's value.", "zero_point_term_to_add_eV": {"r²SCAN+rVV10": -0.09}}], "rate_constants": {"about": "log₁₀ of rates in s⁻¹ over one saddle at one site, by harmonic transition-state theory. Each takes its method's energies, and r²SCAN+rVV10's quantum vibrations of the atoms that the zero-point terms cover, with those under 50 cm⁻¹ raised to that. The spread is that of the methods with dispersion. It isn't the whole error, since tunnelling, other paths, anharmonic motion and the other atoms' entropy are left out. None is given where a barrier is too low for the theory, or from a molecule that the method binds by under 3kT. They haven't been checked against measurements, and aren't rates of growth or etching.", "tables": [{"of": "From the path's start over the saddle. The molecule can desorb instead, so this doesn't rank gases by how readily they react.", "rates": [{"celsius": 25, "log10_per_second": {"r²SCAN+rVV10": -10.0, "CCSD(T) on a cluster": -17.2, "HSE06-D3(BJ)": -12.4, "rev-vdW-DF2": -8.5, "RPBE": null, "ωB97M-V on a cluster": -16.0}, "spread_in_decades": 8.7}, {"celsius": 250, "log10_per_second": {"r²SCAN+rVV10": -1.3, "CCSD(T) on a cluster": -5.4, "HSE06-D3(BJ)": -2.7, "rev-vdW-DF2": -0.5, "RPBE": null, "ωB97M-V on a cluster": -4.7}, "spread_in_decades": 4.9}, {"celsius": 600, "log10_per_second": {"r²SCAN+rVV10": 3.3, "CCSD(T) on a cluster": 0.8, "HSE06-D3(BJ)": 2.5, "rev-vdW-DF2": 3.8, "RPBE": null, "ωB97M-V on a cluster": 1.3}, "spread_in_decades": 3.0}]}, {"of": "Backwards from the path's end over the saddle. The molecule can desorb instead, so this doesn't rank gases by how readily they react.", "rates": [{"celsius": 25, "log10_per_second": {"r²SCAN+rVV10": -9.3, "CCSD(T) on a cluster": -17.0, "HSE06-D3(BJ)": -10.9, "rev-vdW-DF2": -9.2, "RPBE": null, "ωB97M-V on a cluster": -15.3}, "spread_in_decades": 7.8}, {"celsius": 250, "log10_per_second": {"r²SCAN+rVV10": -1.9, "CCSD(T) on a cluster": -6.3, "HSE06-D3(BJ)": -2.8, "rev-vdW-DF2": -1.9, "RPBE": null, "ωB97M-V on a cluster": -5.3}, "spread_in_decades": 4.4}]}]}, "notes": ["A separate search over sites and conformers found no product of this equation alone that lies more than 0.05 eV below this path's."], "states": {"about": "All of these are r²SCAN+rVV10's, unless a key names another method. An atom's number is its place in the cell, and a bonded neighbour is any atom within about 1.3 times the sum of the covalent radii, which at a saddle can be a mere contact. Energies count from the surface before the step, with any arriving gas far away. An imaginary wavenumber is from DFT's curvature along a direction that the optimiser's model gave, so its size is roughly a lower limit. Stiff vibrations are the harmonic ones above 1300 cm⁻¹, of the atoms around the reacting bonds alone. A slab's gap and edges are those of the whole thin slab at its k-points, surface states and underside included, so they aren't the material's own. Those points omit Γ, so they can overstate even the slab's gap, and serve only to compare states. Where a molecule has no bound empty level, its LUMO is a state of its box. The dipole is the whole cell's, and is positive where its positive end is on top. Bader's charges are left out where their basins were doubtful, and on a slab with covalent bonds between like atoms, where their signs can mislead. Hirshfeld's are on another scale, and are usually several times smaller. ", "in_order": [{"state": "the surface before the step", "is": "a minimum", "lengths_Å": {"Ge46–H64": 1.54}, "stiff_vibrations_per_cm": [2037], "bonded_neighbours_Å": {"Ge46": "H64 1.54, Ge40 2.44, Ge39 2.44, Ge37 2.44", "H64": "Ge46 1.54"}, "hirshfeld_charges_e": {"Ge46": 0.05, "H64": -0.06}, "gap_eV": {"r²SCAN+rVV10": 1.49, "HSE06-D3(BJ)": 1.82}, "band_edges_from_the_vacuum_eV": {"r²SCAN+rVV10": {"highest_filled": -4.69, "lowest_empty": -3.2}, "HSE06-D3(BJ)": {"highest_filled": -4.87, "lowest_empty": -3.05}}, "dipole_e_Å": 0.0}, {"state": "the first arriving gas", "is": "a molecule of H₂O", "lengths_Å": {"O73–H74": 0.96}, "stiff_vibrations_per_cm": [1629, 3778, 3882], "bonded_neighbours_Å": {"O73": "H74 0.96, H75 0.96", "H74": "O73 0.96"}, "hirshfeld_charges_e": {"O73": -0.31, "H74": 0.15}, "homo_lumo_gap_eV": {"r²SCAN+rVV10": 7.19, "HSE06-D3(BJ)": 7.95}}, {"state": "the second arriving gas", "is": "a molecule of NH₃", "lengths_Å": {"N76–H77": 1.01}, "stiff_vibrations_per_cm": [1663, 1665, 3449, 3570, 3574], "bonded_neighbours_Å": {"N76": "H78 1.01, H77 1.01, H79 1.01", "H77": "N76 1.01"}, "hirshfeld_charges_e": {"N76": -0.3, "H77": 0.1}, "homo_lumo_gap_eV": {"r²SCAN+rVV10": 6.21, "HSE06-D3(BJ)": 6.75}}, {"state": "the path's start", "is": "a minimum", "energy_eV": -0.59, "lengths_Å": {"Ge46–O73": 3.32, "N76–H74": 1.84, "H64–H77": 2.56, "O73–H74": 0.99, "N76–H77": 1.02, "Ge46–H64": 1.54}, "bonded_neighbours_Å": {"Ge46": "H64 1.54, Ge40 2.43, Ge37 2.44, Ge39 2.44", "H64": "Ge46 1.54", "O73": "H75 0.96, H74 0.99", "H74": "O73 0.99", "N76": "H79 1.01, H78 1.01, H77 1.02", "H77": "N76 1.02"}, "hirshfeld_charges_e": {"Ge46": 0.06, "H64": -0.06, "O73": -0.29, "H74": 0.09, "N76": -0.22, "H77": 0.1}, "gap_eV": {"r²SCAN+rVV10": 1.49, "HSE06-D3(BJ)": 1.82}, "dipole_e_Å": 0.36}, {"state": "the saddle", "is": "a saddle", "energy_eV": 0.73, "lengths_Å": {"Ge46–O73": 1.88, "N76–H74": 1.03, "H64–H77": 1.1, "O73–H74": 1.85, "N76–H77": 1.22, "Ge46–H64": 1.81}, "angles_deg": {"H74–O73–Ge46": 113, "H64–Ge46–O73": 79, "O73–H74–N76": 130, "H77–N76–H74": 96, "N76–H77–H64": 165, "Ge46–H64–H77": 119}, "imaginary_wavenumber_per_cm": 549, "bonded_neighbours_Å": {"Ge46": "H64 1.81, O73 1.88, Ge40 2.46, Ge39 2.46, Ge37 2.56", "H64": "Ge46 1.81", "O73": "H75 0.97, Ge46 1.88", "H74": "N76 1.03", "N76": "H78 1.01, H79 1.02, H74 1.03, H77 1.22", "H77": "N76 1.22"}, "hirshfeld_charges_e": {"Ge46": 0.16, "H64": -0.11, "O73": -0.3, "H74": 0.12, "N76": -0.1, "H77": 0.06}, "gap_eV": {"r²SCAN+rVV10": 1.49, "HSE06-D3(BJ)": 1.82}, "dipole_e_Å": 0.69}, {"state": "the path's end", "is": "a minimum", "energy_eV": -0.28, "lengths_Å": {"Ge46–O73": 1.82, "N76–H74": 1.02, "H64–H77": 0.75, "O73–H74": 2.11, "N76–H77": 2.81, "Ge46–H64": 5.64}, "stiff_vibrations_per_cm": [1654, 1674, 3410, 3529, 3565, 3783, 4334], "bonded_neighbours_Å": {"Ge46": "O73 1.82, Ge39 2.44, Ge40 2.45, Ge37 2.45", "H64": "H77 0.75", "O73": "H75 0.96, Ge46 1.82", "H74": "N76 1.02", "N76": "H79 1.01, H78 1.01, H74 1.02", "H77": "H64 0.75"}, "hirshfeld_charges_e": {"Ge46": 0.16, "H64": -0.01, "O73": -0.29, "H74": 0.07, "N76": -0.29, "H77": -0.01}, "gap_eV": {"r²SCAN+rVV10": 1.48, "HSE06-D3(BJ)": 1.81}, "dipole_e_Å": 0.06}, {"state": "the surface after the step", "is": "a minimum", "lengths_Å": {"Ge46–O73": 1.81}, "stiff_vibrations_per_cm": [3781], "bonded_neighbours_Å": {"Ge46": "O73 1.81, Ge39 2.43, Ge37 2.45, Ge40 2.45", "O73": "H75 0.96, Ge46 1.81"}, "hirshfeld_charges_e": {"Ge46": 0.16, "O73": -0.32}, "gap_eV": {"r²SCAN+rVV10": 1.48, "HSE06-D3(BJ)": 1.82}, "band_edges_from_the_vacuum_eV": {"r²SCAN+rVV10": {"highest_filled": -4.76, "lowest_empty": -3.27}, "HSE06-D3(BJ)": {"highest_filled": -4.93, "lowest_empty": -3.12}}, "dipole_e_Å": -0.05}, {"state": "the first leaving gas", "is": "a molecule of H₂", "lengths_Å": {"H64–H77": 0.74}, "stiff_vibrations_per_cm": [4374], "bonded_neighbours_Å": {"H64": "H77 0.74", "H77": "H64 0.74"}, "hirshfeld_charges_e": {"H64": 0.0, "H77": 0.0}, "homo_lumo_gap_eV": {"r²SCAN+rVV10": 10.87, "HSE06-D3(BJ)": 11.46}}, {"state": "the second leaving gas", "is": "a molecule of NH₃", "lengths_Å": {"N76–H74": 1.01}, "stiff_vibrations_per_cm": [1661, 1662, 3443, 3564, 3565], "bonded_neighbours_Å": {"H74": "N76 1.01", "N76": "H79 1.01, H78 1.01, H74 1.01"}, "hirshfeld_charges_e": {"H74": 0.1, "N76": -0.3}, "homo_lumo_gap_eV": {"r²SCAN+rVV10": 6.21, "HSE06-D3(BJ)": 6.76}}]}, "structures": {"about": "Positions in Å of the reacting groups and the atoms that hold them, with the vacuum along +z. The minima and saddles are r²SCAN+rVV10's. The slab is periodic in its plane, so two bonded atoms may be printed a cell apart.", "the path's start": "Ge37 2.01 8.06 14.11; Ge39 4.01 4.61 14.10; Ge40 6.01 8.07 14.02; Ge46 4.03 6.93 14.87; H64 4.15 7.00 16.40; O73 1.98 5.93 17.28; H74 2.73 5.43 17.68; H75 1.19 5.51 17.62; N76 4.26 4.63 18.31; H77 5.01 5.00 17.74; H78 4.49 4.85 19.27; H79 4.32 3.62 18.22", "the saddle": "Ge37 2.12 8.02 14.04; Ge39 4.00 4.61 14.06; Ge40 6.02 8.10 14.11; Ge46 4.14 6.84 15.08; H64 5.40 6.11 16.15; O73 3.39 7.18 16.78; H74 3.71 5.81 17.98; H75 2.58 7.69 16.67; N76 4.47 5.11 18.00; H77 5.08 5.56 17.05; H78 5.00 5.13 18.86; H79 4.12 4.18 17.80", "the path's end": "Ge37 1.99 8.07 14.04; Ge39 4.01 4.57 14.08; Ge40 6.01 8.07 14.05; Ge46 4.00 6.90 14.79; H64 7.73 4.90 18.53; O73 3.99 6.82 16.61; H74 4.16 5.12 17.86; H75 3.96 7.70 17.00; N76 4.30 4.24 18.34; H77 7.08 4.59 18.33; H78 4.61 4.46 19.28; H79 3.38 3.81 18.44"}, "run_times": ["search for the step's paths with the learned potential PET-MAD and D3(BJ) (79 atoms): 2,202 s on 16 vCPUs (AMD EPYC).", "starts for a second search with the learned potential PET-MAD and D3(BJ) (79 atoms): 344 s on 8 vCPUs (AMD EPYC).", "searches for saddles and their ends with a learned potential, and not DFT (79 atoms): 109 s on one shared H100.", "single points on a second search's paths with the learned potential PET-MAD and D3(BJ) (79 atoms): 53 s on 4 vCPUs (Intel Xeon).", "search for the lowest product with the learned potential PET-MAD and D3(BJ), 2 runs (75 to 79 atoms): 132 to 137 s each on 16 vCPUs (AMD EPYC).", "first guesses at the step's saddles with the learned potential PET-MAD and D3(BJ) (75 atoms): 156 s on 16 vCPUs (Intel Xeon).", "relaxations with a learned potential, and not DFT (73 atoms): 20 s on one shared H100.", "checks of the proposed structures with the learned potential PET-MAD and D3(BJ) (75 atoms): 19 s on 8 vCPUs (Intel Xeon).", "single points of a molecule or a capped cluster in HSE06-D3(BJ), ωB97M-V, r²SCAN+rVV10, in a triple-zeta basis, in PySCF, 9 runs (2 to 21 atoms): 7 to 247 s each on 8 vCPUs (AMD EPYC).", "CCSD(T) of a molecule or a capped cluster in a triple-zeta basis, with MP2 in a quadruple-zeta one, in PySCF, 5 runs (14 to 21 atoms): 412 to 2,530 s each on 16 vCPUs (AMD EPYC, Intel Xeon).", "CCSD(T) of a molecule or a capped cluster in a triple-zeta basis, with MP2 in a quadruple-zeta one, in PySCF, 4 runs (2 to 4 atoms): 6 to 10 s each on 8 vCPUs (AMD EPYC)."]}